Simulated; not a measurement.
{"formula": "Y2CuTiS5", "space_group": "Cmc2_1", "property": "effective masses", "method": {"name": "r²SCAN without spin–orbit coupling or phonons, as the bare bands' conductivity masses, averaged over each edge's carriers at 300 K", "program": "The DFT code and BoltzTraP2 26.3.1"}, "notes": ["A carrier's mass is the harmonic mean over directions.", "The distance to the next band is the least at one k-point, among the states within 0.1 eV of the edge.", "The masses are averaged over magnetic domains.", "Spin–orbit coupling splits a degenerate valence top, and can make the holes' density-of-states mass lighter.", "The moments are held in their order, which a real crystal may have lost at 300 K. Another order, even of nearly the same energy, can halve or double a heavy mass.", "Values are capped at 50 mₑ. A heavier mass is only rough, and the interpolation's noise can make it far too light.", "The remaining notes are on the crystal's structure and ground state.", "r²SCAN can choose the wrong magnetic order, or give one to a crystal that really has none."], "caution": "Some of these results are doubtful; see the notes after them.", "structure": {"cell": {"a": 3.751, "b": 16.056, "c": 11.198}, "sites": [["Y", "4a", 0, 0.1131, 0], ["Y", "4a", 0, 0.1287, 0.3832], ["Cu", "4a", 0, 0.4352, 0.2418], ["Ti", "4a", 0, 0.1915, 0.6773], ["S", "4a", 0, 0.0488, 0.6343], ["S", "4a", 0, 0.2879, 0.0249], ["S", "4a", 0, 0.3064, 0.3327], ["S", "4a", 0, 0.3513, 0.6861], ["S", "4a", 0, 0.4967, 0.9155]], "relaxed_in": "r²SCAN", "starting_structure": "a calculated one from the Alexandria database"}, "values": {"electron_mass_mₑ": 5.8, "electron_masses_by_direction_mₑ": {"along a": 3.2, "along c": 7.1, "along b": 14}, "electron_density_of_states_mass_mₑ": 7.5, "effective_density_of_conduction_states_at_300_K_per_cm3": 5.2e+20, "distance_to_the_next_conduction_band_of_its_spin_eV": 0.0, "hole_mass_mₑ": 3.1, "hole_masses_by_direction_mₑ": {"along a": 1.2, "along c": 9.3, "along b": "over 50"}, "hole_density_of_states_mass_mₑ": 7.6, "effective_density_of_valence_states_at_300_K_per_cm3": 5.3e+20, "distance_to_the_next_valence_band_of_its_spin_eV": 0.0}, "ground_state": {"method": "r²SCAN", "program": "dft", "energy_above_hull_meV_per_atom": 67, "magnetic_order": "antiferromagnetic"}, "notes_on_the_results": {"notes": ["Two bands of one spin meet at the conduction bottom, to within 5 meV.", "Holes: 1.17 mₑ along a, 9.30 along c and 57 along b, with a harmonic mean of 3.07. Their density-of-states mass, with all bands and valleys, is 7.65 mₑ. Two bands of one spin meet at the edge, to within 5 meV.", "The gap of these bands, 0.72 eV, is well under HSE06's, 1.64, but HSE06 can overstate the gaps of such compounds, so either may be the nearer.", "The magnetic cell is twice as large as the crystal's primitive cell. That folds the bands, so the next band can be the same one, brought from another wavevector.", "The remaining notes are on the crystal's structure and ground state.", "Without a U, the gap in r²SCAN of a compound with moments on an open d shell can be several times too narrow."], "on_the_method": {"known_error": "We have no test on magnets or on bands as narrow as its electrons' and holes', whose masses depend strongly on the functional, and whose real carriers often hop as small polarons."}}, "run_times": {"this_property": ["r²SCAN single point with band energies, 7 runs (36 atoms, 60 k-points, spin-polarised): from 43 s (bands at 2 k-points) to 8.0 min (bands at 320 k-points) on 16 vCPUs (AMD EPYC), summing to 29 min.", "BoltzTraP2, band interpolation and Boltzmann transport (36 atoms, 20 bands, 503 irreducible k-points): 20 s on 4 vCPUs (AMD EPYC).", "Together these used 7.7 vCPU-hours."]}}